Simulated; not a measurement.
{"formula": "In2TeS2", "space_group": "I4_1md", "property": "Bader charges", "method": {"name": "r²SCAN+rVV10, with Bader's analysis of the density", "program": "our DFT code", "known_error": "In our tests on over 100 crystals, our DFT code's and VASP's mean charges of an element differed by 0.01 e in the median, and by about 0.3 e at most, in perchlorates, where our DFT code's match a calculation with all the electrons."}, "notes": ["A Bader charge is not an oxidation state: in a salt it's usually smaller, and in an alloy it also counts how the atoms share the space.", "Our own script averages the atoms' charges, and gives any maximum of the density on a bond between two like atoms of a non-metal or metalloid to those atoms.", "The values leave out spin–orbit coupling.", "The remaining notes are on the crystal's structure and ground state.", "The gap in r²SCAN+rVV10 is typically 20 to 30% too narrow, by our tests."], "structure": {"cell": {"a": 7.529, "c": 10.933}, "sites": [["In", "8b", 0, 0.2285, 0], ["Te", "4a", 0, 0, 0.5844], ["S", "8b", 0, 0.2554, 0.2255]], "relaxed_in": "r²SCAN+rVV10", "starting_structure": "a calculated one, made by putting other elements into a structure from the Materials Project or the Crystallography Open Database and relaxing it with the learned potential PET-OMat"}, "values": {"mean_charges_e": {"In": 1.14, "Te": -0.5, "S": -0.89}, "mean_basin_volumes_Å3": {"In": 20.0, "Te": 51.0, "S": 31.9}}, "ground_state": {"method": "r²SCAN+rVV10", "program": "our DFT code", "energy_above_hull_meV_per_atom": 34, "magnetic_order": "none"}, "run_times": {"this_property": ["Our DFT code, r²SCAN+rVV10 single point with Bader charges (10 atoms, 5×5×5 k-mesh): 34 s on 4 vCPUs (Intel Xeon)."]}}